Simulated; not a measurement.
{"formula": "C11H13CrNO5S", "space_group": "P-1", "property": "orbital make-up of the electronic states", "method": {"name": "r²SCAN+rVV10, with Löwdin's projections of the states", "program": "our DFT code", "known_error": "In our tests on 61 crystals, our DFT code and VASP agreed within 0.05 eV on a centre and 1 point on a share nine times in ten, but another choice of orbitals often changes a share by 10 to 60% of itself, and typically moves a centre by 0.1 eV, or by 0.3 for an early metal's d and 0.7 for a metal's p."}, "notes": ["Our DFT code projects the states on free atoms' orbitals, made orthogonal by Löwdin's method, and our own script averages over energy, so counts and shares are approximate.", "A shell's centre is the mean energy of the middle 80% of its filled states, over all its element's atoms, and its marks are the means around their 10% and 90% points. Its count includes its share of the bonds, so a formally empty shell has one too.", "Energies are from the valence-band top, and states are counted down to −12 eV. A shell may have gaps between its marks, so its centre is a mean and needn't be a level. Weight in a distant band can pull a mark far out, and the centre too.", "The shares of the highest filled and the lowest empty state are means over any states that are degenerate with them. Those within 0.3 eV can differ, since a flatter band nearby can outweigh that state.", "The rest of the states lies in shells that aren't named, such as most elements' outer s, or in no orbital, as between the atoms. Most metals' empty p shells aren't projected on, so their neighbours' counts and shares take in part of that weight.", "The remaining notes are on the crystal's structure and ground state.", "In a crystal of molecules, the gap in r²SCAN+rVV10 was typically 35 to 45% narrower than by G₀W₀ in our tests."], "caution": "Some of these results are doubtful; see the notes after them.", "structure": {"cell": {"a": 6.687, "b": 8.577, "c": 11.922, "alpha": 71.79, "beta": 86.13, "gamma": 82.76}, "sites": [["N", "2i", 0.1728, 0.3311, 0.3301], ["H", "2i", 0.0321, 0.5552, 0.5749], ["H", "2i", 0.0643, 0.4787, 0.7289], ["H", "2i", 0.073, 0.8012, 0.9074], ["H", "2i", 0.1382, 0.5769, 0.3338], ["H", "2i", 0.1514, 0.8335, 0.7568], ["H", "2i", 0.1522, 0.5477, 0.1181], ["H", "2i", 0.1741, 0.2274, 0.4002], ["H", "2i", 0.2129, 0.6364, 0.8649], ["H", "2i", 0.2041, 0.8451, 0.5676], ["H", "2i", 0.2717, 0.7499, 0.4545], ["H", "2i", 0.3615, 0.4479, 0.0579], ["H", "2i", 0.3984, 0.5611, 0.1548], ["H", "2i", 0.4636, 0.7983, 0.5306], ["Cr", "2i", 0.4282, 0.1342, 0.7704], ["C", "2i", 0.0473, 0.4773, 0.3398], ["C", "2i", 0.1912, 0.77, 0.8481], ["C", "2i", 0.2159, 0.1506, 0.6731], ["C", "2i", 0.2764, 0.2165, 0.8795], ["C", "2i", 0.2951, 0.3261, 0.2382], ["C", "2i", 0.3013, 0.479, 0.1362], ["C", "2i", 0.3122, 0.8362, 0.4969], ["C", "2i", 0.3236, 0.876, 0.1603], ["C", "2i", 0.4114, 0.0173, 0.3134], ["C", "2i", 0.4126, 0.1792, 0.2369], ["C", "2i", 0.4585, 0.3439, 0.6814], ["O", "2i", 0.0948, 0.1695, 0.6032], ["O", "2i", 0.1659, 0.8796, 0.1254], ["O", "2i", 0.1836, 0.2779, 0.9435], ["O", "2i", 0.3036, -0.0004, 0.4137], ["O", "2i", 0.4685, 0.483, 0.6293], ["S", "2i", 0.4196, 0.8384, 0.8813]], "relaxed_in": "r²SCAN+rVV10", "starting_structure": "a measured one from the Crystallography Open Database"}, "values": {"filled_shells": {"N 2p": {"electrons_per_atom": 3.5, "centre_eV": -6.59, "lower_mark_eV": -10.6, "upper_mark_eV": -1.7}, "H 1s": {"electrons_per_atom": 0.6, "centre_eV": -6.33, "lower_mark_eV": -10.5, "upper_mark_eV": -3.9}, "Cr 3d": {"electrons_per_atom": 5.4, "centre_eV": -1.62, "lower_mark_eV": -6.2, "upper_mark_eV": 0.0}, "C 2p": {"electrons_per_atom": 2.6, "centre_eV": -5.95, "lower_mark_eV": -9.0, "upper_mark_eV": -2.5}, "O 2p": {"electrons_per_atom": 4.4, "centre_eV": -6.36, "lower_mark_eV": -9.1, "upper_mark_eV": -2.8}, "S 3p": {"electrons_per_atom": 3.8, "centre_eV": -3.76, "lower_mark_eV": -7.1, "upper_mark_eV": -1.7}}, "shares_within_0.3_eV_of_the_valence_band_top_percent": {"Cr 3d": 58, "O 2p": 20, "C 2p": 18, "N 2p": 1, "S 3p": 1, "the rest": 2}, "shares_within_0.3_eV_of_the_conduction_band_bottom_percent": {"C 2p": 62, "N 2p": 13, "O 2p": 10, "H 1s": 6, "Cr 3d": 5, "the rest": 4}, "shares_of_the_highest_filled_state_percent": {"Cr 3d": 62, "O 2p": 21, "C 2p": 15, "the rest": 2}, "shares_of_the_lowest_empty_state_percent": {"C 2p": 63, "N 2p": 13, "O 2p": 10, "H 1s": 7, "Cr 3d": 3, "the rest": 5}}, "ground_state": {"method": "r²SCAN+rVV10", "program": "our DFT code", "energy_above_hull_meV_per_atom": 327, "magnetic_order": "none"}, "notes_on_the_results": {"notes": ["What a shell has below the lowest energy that is counted, as in the 2s bands of N, O and F, is left out, so its count can be short. That limit may run through a band here, so the marks and centres of N 2p and H 1s may depend on it."]}, "run_times": {"this_property": ["Our DFT code, r²SCAN+rVV10 single point with density of states (64 atoms, 36 k-points, 315-point k-mesh for the density of states): 1.7 min on 16 vCPUs (AMD EPYC)."]}}